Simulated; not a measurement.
{"formula": "Na3La2YS6", "space_group": "C2/m", "property": "effective masses", "method": {"name": "r²SCAN without spin–orbit coupling or phonons, as the bare bands' conductivity masses, averaged over each edge's carriers at 300 K", "program": "The DFT code and BoltzTraP2 26.3.1", "known_error": "In our tests against HSE06 with spin–orbit coupling, r²SCAN's mean masses were 8% off for the electrons of 12 semiconductors and 13% off for the holes of nine, which were mostly too light."}, "notes": ["A carrier's mass is the harmonic mean over directions.", "The distance to the next band is the least at one k-point, among the states within 0.1 eV of the edge.", "Coordinates of k are in the reciprocal axes of the conventional cell.", "The remaining notes are on the crystal's structure and ground state.", "The gap in r²SCAN is typically 20 to 30% too narrow, by our tests."], "values": {"electron_mass_mₑ": 0.68, "electron_masses_by_direction_mₑ": {"along b": 0.65, "at 3° from the normal to the bc plane": 0.67, "at 3° from c": 0.72}, "electron_density_of_states_mass_mₑ": 1.5, "effective_density_of_conduction_states_at_300_K_per_cm3": 4.5e+19, "conduction_bottom_at": "zone-boundary point k = (0, 1, 0)", "distance_to_the_next_conduction_band_eV": 0.3, "hole_mass_mₑ": 1.7, "hole_masses_by_direction_mₑ": {"normal to the ab plane": 1.1, "along b": 2.2, "along a": 2.3}, "hole_density_of_states_mass_mₑ": 4.9, "effective_density_of_valence_states_at_300_K_per_cm3": 2.8e+20, "valence_top_at": "near k = (0, 0.5, 0)", "distance_to_the_next_valence_band_eV": 0.0}, "structure": {"cell": {"a": 7.175, "b": 12.431, "c": 7.041, "beta": 109.87}, "sites": [["Na", "2a", 0, 0, 0], ["Na", "4g", 0, 0.335, 0], ["La", "4h", 0, 0.1667, 0.5], ["Y", "2d", 0, 0.5, 0.5], ["S", "4i", 0.2565, 0, 0.732], ["S", "8j", 0.2386, 0.3395, 0.7345]], "relaxed_in": "r²SCAN", "starting_structure": "a calculated one from the Alexandria database"}, "ground_state": {"method": "r²SCAN", "program": "dft", "energy_above_hull_meV_per_atom": 7, "magnetic_order": "none"}, "run_times": {"this_property": ["r²SCAN single point with band energies, 6 runs (12 atoms, 36 k-points): from 9 s (bands at 63 k-points) to 46 s (bands at 128 k-points) on 16 vCPUs, summing to 2.0 min.", "r²SCAN single point with band energies (12 atoms, 36 k-points, bands at 1 k-point): 11 s on 4 vCPUs (Intel Xeon).", "BoltzTraP2, band interpolation and Boltzmann transport (12 atoms, 8 bands, 703 irreducible k-points): 27 s on 4 vCPUs (AMD EPYC).", "Together these used 35 vCPU-minutes."]}}